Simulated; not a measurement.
{"formula": "RbCrF3", "space_group": "I4/mcm", "property": "effective masses", "method": {"name": "r²SCAN+U without spin–orbit coupling or phonons, as the bare bands' conductivity masses, averaged over each edge's carriers at 300 K", "program": "The DFT code and BoltzTraP2 26.3.1"}, "notes": ["A carrier's mass is the harmonic mean over directions.", "The distance to the next band is the least at one k-point, among the states within 0.1 eV of the edge.", "The moments are held in their order, which a real crystal may have lost at 300 K. Another order, even of nearly the same energy, can halve or double a heavy mass.", "These masses can depend strongly on the U, and with the same U two codes differed by a quarter in one of our tests. Real carriers in such a crystal may hop as small polarons, which are left out.", "The remaining notes are on the crystal's structure and ground state.", "In our tests on five chlorides and bromides, the gap in r²SCAN with a U was up to 1.5 eV too narrow. We have tested no fluoride, whose gap may be several eV too narrow.", "r²SCAN+U can choose the wrong magnetic order, or give one to a crystal that really has none."], "caution": "Some of these results are doubtful; see the notes after them.", "structure": {"cell": {"a": 6.172, "c": 8.06}, "sites": [["Rb", "4a", 0, 0, 0.25], ["Cr", "4d", 0, 0.5, 0], ["F", "4b", 0, 0.5, 0.25], ["F", "8h", 0.2258, 0.7258, 0]], "relaxed_in": "r²SCAN+U (U = 1 eV on Cr)", "starting_structure": "a calculated one from the Alexandria database"}, "values": {"electron_mass_mₑ": 3.0, "electron_masses_by_direction_mₑ": {"in the ab plane": 9.7, "along c": 1.3}, "electron_density_of_states_mass_mₑ": 5.4, "effective_density_of_conduction_states_at_300_K_per_cm3": 3.2e+20, "distance_to_the_next_conduction_band_of_its_spin_eV": 0.02, "hole_mass_mₑ": 6.6, "hole_masses_by_direction_mₑ": {"in the ab plane": 4.8, "along c": 26}, "hole_density_of_states_mass_mₑ": 14, "effective_density_of_valence_states_at_300_K_per_cm3": 1.3e+21, "distance_to_the_next_valence_band_of_its_spin_eV": 0.07}, "ground_state": {"method": "r²SCAN+U", "program": "dft", "energy_above_hull_meV_per_atom": 34, "magnetic_order": "antiferromagnetic"}, "notes_on_the_results": {"notes": ["The gap of these bands, 2.16 eV, is well under HSE06's, 3.97, but HSE06 can overstate the gaps of such compounds, so either may be the nearer.", "The magnetic cell is twice as large as the crystal's primitive cell. That folds the bands, so the next band can be the same one, brought from another wavevector.", "The remaining notes are on the crystal's structure and ground state.", "The lowest calculated mixture of competing phases rests on the fitted energy of Cr, with which that metal's compounds are usually off by 0.1 eV for each of its atoms, and seldom by over 0.3. Alloys and other metal-rich compounds of Cr are left out in r²SCAN+U, and one of them might lower the mixture."], "on_the_method": {"known_error": "We have no test on magnets or on bands as narrow as its electrons' and holes', whose masses depend strongly on the functional and the U, and whose real carriers often hop as small polarons."}}, "run_times": {"this_property": ["r²SCAN+U single point with band energies, 7 runs (20 atoms, 144 k-points, spin-polarised): from 10 s (bands at 1 k-point) to 68 s (bands at 320 k-points) on 16 vCPUs, summing to 4.1 min.", "BoltzTraP2, band interpolation and Boltzmann transport (20 atoms, 8 bands, 690 irreducible k-points): 27 s on 4 vCPUs (Intel Xeon).", "Together these used 67 vCPU-minutes."]}}